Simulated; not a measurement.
{"formula": "Na2MnThSe4", "space_group": "P2/m", "property": "effective masses", "method": {"name": "r²SCAN+rVV10 without spin–orbit coupling or phonons, as the bare bands' conductivity masses, averaged over each edge's carriers at 300 K", "program": "The DFT code and BoltzTraP2 26.3.1", "known_error": "We have no test on magnets or on the bands of thorium, whose masses depend strongly on the functional."}, "notes": ["A carrier's mass is the harmonic mean over directions.", "The distance to the next band is the least at one k-point, among the states within 0.1 eV of the edge.", "The moments are held in their order, which a real crystal may have lost at 300 K. Another order, even of nearly the same energy, can halve or double a heavy mass.", "In reality an actinide's 5f bands are much changed by spin–orbit coupling and by correlation, which are left out, so the figures for any edge that is made of them are only a rough guide.", "The remaining notes are on the crystal's structure and ground state.", "Without a U, the gap in r²SCAN+rVV10 of a compound with moments on an open d shell can be several times too narrow.", "r²SCAN+rVV10 can choose the wrong magnetic order, or give one to a crystal that really has none."], "values": {"electron_mass_mₑ": 0.85, "electron_masses_by_direction_mₑ": {"along [101]": 0.58, "along b": 0.61, "at 2° from [10−1]": 6.0}, "electron_density_of_states_mass_mₑ": 1.2, "effective_density_of_conduction_states_at_300_K_per_cm3": 3.3e+19, "distance_to_the_next_conduction_band_of_its_spin_eV": 0.35, "hole_mass_mₑ": 1.1, "hole_masses_by_direction_mₑ": {"along b": 0.64, "along [101]": 0.83, "at 3° from [10−1]": 24}, "hole_density_of_states_mass_mₑ": 1.9, "effective_density_of_valence_states_at_300_K_per_cm3": 6.5e+19, "distance_to_the_next_valence_band_of_its_spin_eV": 0.45}, "structure": {"cell": {"a": 6.962, "b": 4.155, "c": 7.295, "beta": 109.17}, "sites": [["Na", "1a", 0, 0, 0], ["Na", "1e", 0.5, 0.5, 0], ["Mn", "1f", 0, 0.5, 0.5], ["Th", "1g", 0.5, 0, 0.5], ["Se", "2m", 0.2286, 0, 0.7229], ["Se", "2n", 0.2461, 0.5, 0.2613]], "relaxed_in": "r²SCAN+rVV10", "starting_structure": "a calculated one from the Alexandria database"}, "ground_state": {"method": "r²SCAN+rVV10", "program": "dft", "energy_above_hull_meV_per_atom": 41, "magnetic_order": "antiferromagnetic"}, "notes_on_the_results": {"notes": ["The magnetic cell is twice as large as the crystal's primitive cell. That folds the bands, so the next band can be the same one, brought from another wavevector."]}, "run_times": {"this_property": ["r²SCAN+rVV10 single point with band energies, 5 runs (16 atoms, 120 k-points, spin-polarised): from 27 s (bands at 50 k-points) to 91 s (bands at 320 k-points) on 16 vCPUs, summing to 5.5 min.", "BoltzTraP2, band interpolation and Boltzmann transport (16 atoms, 10 bands, 553 irreducible k-points): 4 s on 4 vCPUs (AMD EPYC).", "Together these used 89 vCPU-minutes."]}}